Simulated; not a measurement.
{"formula": "Ba2Ag3Al", "space_group": "Fmmm", "property": "Bader charges", "method": {"name": "r²SCAN, with Bader's analysis of the density", "program": "our DFT code", "known_error": "In our tests on over 100 crystals, our DFT code's and VASP's mean charges of an element differed by 0.01 e in the median, and by about 0.3 e at most, in perchlorates, where our DFT code's match a calculation with all the electrons."}, "notes": ["A Bader charge is not an oxidation state: in a salt it's usually smaller, and in an alloy it also counts how the atoms share the space.", "Our own script averages the atoms' charges, and gives any maximum of the density on a bond between two like atoms of a non-metal or metalloid to those atoms.", "Electrons between the atoms, as in an electride, count as an atom's unless the density has a maximum there."], "caution": "The crystal's structure or ground state is in some doubt; see the notes after the results.", "values": {"mean_charges_e": {"Ba": 1.25, "Ag": -0.91, "Al": 0.22}, "mean_basin_volumes_Å3": {"Ba": 29.7, "Ag": 32.4, "Al": 25.1}}, "structure": {"cell": {"a": 9.323, "b": 9.47, "c": 16.479}, "sites": [["Ba", "8f", 0.25, 0.25, 0.25], ["Ba", "8g", 0.2431, 0, 0], ["Ag", "8i", 0, 0, 0.1729], ["Ag", "16m", 0, 0.2408, 0.4143], ["Al", "8i", 0, 0, 0.3345]], "relaxed_in": "r²SCAN", "starting_structure": "a calculated one from the Alexandria database"}, "ground_state": {"method": "r²SCAN", "program": "our DFT code", "energy_above_hull_meV_per_atom": 63, "magnetic_order": "ferromagnetic", "kind_of_order_is_decided_in_this_method": false}, "notes_on_the_results": {"notes": ["The remaining notes are on the crystal's structure and ground state.", "The magnetic order is undecided, since no order with opposed spins was tried. DFT often gives a metal weak moments that the real one lacks, so this one's may not be real."]}, "run_times": {"this_property": ["Our DFT code, r²SCAN single point with Bader charges (12 atoms, 243 k-points, spin-polarised): 56 s on 16 vCPUs (AMD EPYC)."]}}